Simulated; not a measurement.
{"formula": "PtAs2", "space_group": "Pa-3", "property": "phonon spectrum", "method": {"name": "harmonic phonons by finite displacements in r²SCAN", "program": "The DFT code for the forces and phonopy 4.13 for the interpolation, with our own scripts for the force constants and sums", "known_error": "In our tests of r²SCAN on insulators without moments, the highest optical frequency at Γ, without any longitudinal shift, was typically 1.3% from the measured one (91 crystals) and the entropy at 298 K 1.2% (62), with nine in ten within about 6 and 4%, but one soft polar mode was 30% too low."}, "notes": ["The force constants are from frozen waves at 4 distinct wavevectors, on a superlattice that is at least 12 Å across.", "The LO–TO splitting is from Born charges and ε∞ found by perturbation theory with r²SCAN.", "The sums over the modes are given whether or not the crystal survives to each temperature, and leave out anharmonicity and thermal expansion.", "An instability between the calculated wavevectors could be missed, as could a weak one to a uniform strain.", "The Debye temperature is that of a Debye spectrum with the same mean frequency, and can lie far from the usual one, which rests on the sound waves.", "The dispersion's lines are in the reciprocal axes of the conventional cell, and run from Γ up to the wave that doubles the primitive cell. A point with * is interpolated, which is least sure for the lowest branches, and can make a real mode imaginary. At ζ = 0 the longitudinal modes have their shift for that direction.", "The values leave out spin–orbit coupling."], "caution": "The crystal's structure or ground state is in some doubt; see the notes after the results.", "values": {"has_imaginary_modes": false, "highest_frequency_cm-1": 300, "optical_frequencies_at_gamma_cm-1": [107, 110, 110, 110, 119, 119, 151, 151, 151, 174, 181, 181, 181, 206, 206, 216, 216, 216, 233, 233, 233, 240, 240, 246, 246, 246, 255, 255, 255, 272, 288, 288, 288], "frequencies_at_zone_boundary_cm-1": {"X": [73, 73, 74, 74, 126, 126, 129, 129, 134, 134, 136, 136, 163, 163, 170, 170, 218, 218, 219, 219, 227, 227, 230, 230, 236, 236, 243, 243, 252, 252, 260, 260, 284, 284, 292, 292], "M": [101, 101, 101, 101, 113, 113, 113, 113, 145, 145, 145, 145, 154, 154, 154, 154, 216, 216, 216, 216, 228, 228, 228, 228, 244, 244, 244, 244, 255, 255, 255, 255, 294, 294, 294, 294], "R": [110, 110, 110, 110, 115, 115, 115, 115, 136, 136, 136, 136, 160, 160, 160, 160, 201, 201, 201, 201, 243, 243, 243, 243, 246, 246, 246, 246, 250, 250, 250, 250, 300, 300, 300, 300]}, "dispersion_cm-1": {"(ζ, 0, 0)": {"ζ = 0": [0, 0, 0, 107, 110, 110, 111, 119, 119, 151, 151, 151, 174, 181, 181, 186, 206, 206, 216, 216, 216, 233, 233, 236, 240, 240, 246, 246, 253, 255, 255, 255, 272, 288, 288, 288], "ζ = 1/4*": [39, 39, 73, 100, 101, 117, 120, 121, 123, 146, 147, 147, 170, 172, 176, 177, 211, 217, 217, 217, 220, 230, 231, 234, 236, 240, 243, 243, 252, 256, 258, 259, 277, 286, 290, 290], "ζ = 1/2": [73, 73, 74, 74, 126, 126, 129, 129, 134, 134, 136, 136, 163, 163, 170, 170, 218, 218, 219, 219, 227, 227, 230, 230, 236, 236, 243, 243, 252, 252, 260, 260, 284, 284, 292, 292]}, "(ζ, ζ, 0)": {"ζ = 0": [0, 0, 0, 107, 110, 110, 111, 119, 119, 151, 151, 151, 174, 181, 181, 186, 206, 206, 216, 216, 216, 233, 233, 236, 240, 240, 246, 246, 253, 255, 255, 255, 272, 288, 288, 288], "ζ = 1/4*": [55, 63, 93, 104, 108, 111, 115, 119, 132, 140, 145, 147, 164, 167, 169, 170, 215, 215, 219, 219, 223, 229, 230, 232, 234, 241, 242, 243, 251, 257, 257, 260, 282, 290, 290, 292], "ζ = 1/2": [101, 101, 101, 101, 113, 113, 113, 113, 145, 145, 145, 145, 154, 154, 154, 154, 216, 216, 216, 216, 228, 228, 228, 228, 244, 244, 244, 244, 255, 255, 255, 255, 294, 294, 294, 294]}, "(ζ, ζ, ζ)": {"ζ = 0": [0, 0, 0, 107, 110, 110, 111, 119, 119, 151, 151, 151, 174, 181, 181, 186, 206, 206, 216, 216, 216, 233, 233, 236, 240, 240, 246, 246, 253, 255, 255, 255, 272, 288, 288, 288], "ζ = 1/4*": [72, 72, 106, 110, 112, 112, 120, 120, 120, 142, 146, 146, 160, 162, 162, 168, 210, 210, 218, 218, 229, 230, 230, 235, 241, 241, 243, 243, 251, 257, 257, 258, 287, 293, 293, 293], "ζ = 1/2": [110, 110, 110, 110, 115, 115, 115, 115, 136, 136, 136, 136, 160, 160, 160, 160, 201, 201, 201, 201, 243, 243, 243, 243, 246, 246, 246, 246, 250, 250, 250, 250, 300, 300, 300, 300]}}, "density_of_states": {"bin_width_cm-1": 20, "percent_of_modes": [0, 0, 1, 2, 4, 11, 7, 12, 6, 0, 10, 14, 20, 0, 11]}, "mean_frequency_cm-1": 193, "mean_frequency_by_element_cm-1": {"Pt": 145, "As": 217}, "debye_temperature_of_the_mean_frequency_K": 371, "widest_gap_cm-1": 15, "branch_groups": [{"branches": 16, "range_cm-1": [0, 186], "kinetic_energy_percent": {"Pt": 60, "As": 40}}, {"branches": 16, "range_cm-1": [201, 260], "kinetic_energy_percent": {"As": 86, "Pt": 14}}, {"branches": 4, "range_cm-1": [272, 300], "kinetic_energy_percent": {"As": 99}}], "zero_point_energy_meV_per_atom": 35.9, "vibrational_free_energy_meV_per_atom": {"50 K": 36, "100 K": 33, "200 K": 18, "298 K": -8, "600 K": -129, "1000 K": -349}, "vibrational_entropy_J_per_K_mol_atoms": {"50 K": 1.9, "100 K": 8.3, "200 K": 20.6, "298 K": 29.5, "600 K": 46.2, "1000 K": 58.8}, "isochoric_heat_capacity_J_per_K_mol_atoms": {"50 K": 4.9, "100 K": 13.8, "200 K": 21.0, "298 K": 23.0, "600 K": 24.5, "1000 K": 24.8}, "isochoric_specific_heat_at_298_K_J_per_g_K": 0.2, "mean_on_site_force_constant_N_per_m": {"Pt": 274, "As": 224}, "rms_displacement_along_one_axis_at_298_K_Å": {"Pt": 0.053, "As": 0.059}, "rms_displacement_along_one_axis_at_0_K_Å": {"Pt": 0.026, "As": 0.034}}, "measured": ["Measured: Debye temperature 325 K (approximate)."], "structure": {"cell": {"a": 6.009}, "sites": [["Pt", "4a", 0, 0, 0], ["As", "8c", 0.384, 0.384, 0.384]], "relaxed_in": "r²SCAN", "starting_structure": "a measured one from the Crystallography Open Database"}, "ground_state": {"method": "r²SCAN", "program": "dft", "energy_above_hull_meV_per_atom": 0, "magnetic_order": "none"}, "notes_on_the_results": {"notes": ["The optical frequencies at Γ are without the shift of the longitudinal modes, which takes none above the highest.", "The zone's boundary is listed only where a wave doubles the cell. The softest mode there has 58% of its kinetic energy on Pt and 42% on As, and moves the atoms mostly across the wavevector.", "The remaining notes are on the crystal's structure and ground state.", "In r²SCAN, a gap as narrow as this crystal's is often half the real one, or less."]}, "run_times": {"this_property": ["r²SCAN single point (12 atoms, 256 k-points): 26 s on 4 vCPUs (AMD EPYC).", "r²SCAN single point, 16 runs: from 23 s (12 atoms, 256 k-points) to 65 s (24 atoms, 128 k-points) on 16 vCPUs (AMD EPYC), summing to 14 min.", "r²SCAN DFPT permittivity and Born charges with their ground state (12 atoms, 5×5×5 k-mesh, further k-points of its own for the field's response): 91 s on 4 vCPUs (Intel Xeon 6975P-C).", "phonopy, phonon spectrum and thermal properties from given force constants (12 atoms): 2 s on 4 vCPUs (Intel Xeon).", "phonopy, phonon density of states from given force constants (12 atoms): 2 s on 4 vCPUs (Intel Xeon).", "phonopy, phonon dispersion from given force constants (12 atoms): 2 s on 4 vCPUs (Intel Xeon).", "Together these used 3.8 vCPU-hours."]}}